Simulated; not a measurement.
{"formula": "YAl3(BO3)4", "space_group": "R32", "property": "sound speeds, the Debye temperature, and rough estimates of the thermal conductivity", "method": {"name": "Christoffel's equation for sound, starting from the crystal as relaxed in BLYP", "program": "dft", "run_in": "BLYP", "by_quantity": ["Debye temperature, longitudinal speed of sound, transverse speed of sound: BLYP, from the elastic constants"], "in_general": "The elastic constants, from strained cells in the ground state's own method, give the speeds and the Debye temperature. Cahill's model gives the conductivity of a glass, and Slack's formula a rough one for the crystal, with no scattering calculated and the anharmonicity guessed from Poisson's ratio. In our test on 51 measured crystals, with r²SCAN's elastic constants, Slack's was typically off by a factor of 2.6, either way. The ground state's own program gives the stresses. Our own scripts fit the elastic constants to them, and apply the published formulas."}, "values": {"longitudinal_sound_speed_of_a_polycrystal_in_km/s": 9.02, "shear_sound_speed_of_a_polycrystal_in_km/s": 4.85, "Debye_mean_of_the_sound_speeds_in_km/s": 5.35, "highest_sound_speed_in_any_direction_in_km/s": 10.24, "lowest_sound_speed_in_any_direction_in_km/s": 4.06, "acoustic_impedance_of_a_polycrystal_in_MRayl": 32.2, "Debye_temperature_from_the_elastic_constants_in_K": 755, "least_lattice_thermal_conductivity_at_300_K_by_Cahill's_model_in_W/(m_K)": 1.6, "lattice_thermal_conductivity_at_300_K_by_Slack's_formula_in_W/(m_K)": 8.4}, "structure": {"cell": {"a": 9.4, "c": 7.395}, "sites": [["Y", "3a", 0, 0, 0], ["Al", "9d", 0.4453, 0, 0], ["B", "3b", 0, 0, 0.5], ["B", "9e", 0.5561, 0, 0.5], ["O", "9e", 0.1483, 0, 0.5], ["O", "9e", 0.4081, 0, 0.5], ["O", "18f", 0.0316, 0.8155, 0.1883]], "relaxed_in": "BLYP", "starting_structure": "a calculated one from the Materials Project"}, "notes_on_the_results": {"notes": ["Sound, from the elastic constants by the DFT code's BLYP: in a polycrystal 9.02 km/s lengthwise and 4.85 in shear, from a bulk modulus of 178 GPa, a shear modulus of 83.9 GPa and a density of 3.57 g/cm³. Its acoustic impedance is 32.2 MRayl.", "The three waves' speeds in km/s are 10.20, 5.33 and 4.06 along a; 8.33, 4.29 and 4.29 along c. Over all directions they range from 4.06 to 10.24.", "Debye temperature: 755 K, from a mean speed of 5.35 km/s, which is over the single crystal's directions and weights the slowest waves most.", "Cahill's model gives 1.60 W/(m K) at 300 K for the conductivity that its lattice would have as a glass, which is roughly the least that it could have.", "Slack's formula gives 8.4 W/(m K) at 300 K, for 20 atoms in the primitive cell and a Grüneisen parameter of 1.75, which is only guessed from Poisson's ratio, 0.30. No scattering of phonons was calculated."]}, "run_times": {"this_calculation": ["BLYP relaxation in a fixed cell for the elastic constants, 4 runs (20 atoms, 100 k-points): from 13 s (7 steps) to 24 s (8 steps) on 16 vCPUs (AMD EPYC), summing to 71 s.", "BLYP relaxation in a fixed cell for the elastic constants (20 atoms, 100 k-points, 1 step): 5 s on 4 vCPUs (AMD EPYC).", "Together these used 19 vCPU-minutes."]}}